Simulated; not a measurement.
{"fragment": "SiCl4", "formula": "SiCl4", "covered_by": "F*, 24 in the cell, or 15.7 a nm²", "face": "TaSi₂(10-12)", "about": "Part of a network of reactions for the thermal atomic layer deposition of TaSi2 on itself. The slab was cut from the crystal at rev-vdW-DF2's lattice (a = 4.800, c = 6.586 Å), and is 7.6 Å thick, with its lowest 52% of atoms held and Si outermost. In rev-vdW-DF2 it had the lowest surface energy of 24 endings of 6 low-index faces that aren't polar, each in its smallest cell, at chemical potentials midway between those of the film's equilibria with its two neighbouring solids. In rev-vdW-DF2's tests of this slab with Cl, CO and an adatom, a finer k-mesh than the energies' moved an energy of adsorption by up to 0.009 eV (0.6%), a wider cell (where the site was the same) by 0.01 eV (0.7%), and more held layers by 0.06 eV (3.8%), where the percentages are of those energies' mean size.", "method": "Plane-wave PAW DFT in our DFT code. rev-vdW-DF2 made the structures and vibrations, from starts that learned potentials proposed, and r²SCAN+rVV10, optB88-vdW and RPBE are single points on those structures. optB88-vdW is close kin to rev-vdW-DF2, so their agreement shows little. RPBE has no dispersion, so it binds large fragments too weakly, to the slab and to each other. A star marks what is adsorbed. Energies are electronic, with no zero-point energy unless they say so. PET-MAD ran with D3 dispersion. The slab is Ta27Si60, with its lowest 45 atoms held, in a cell of 1.53 nm² by 27.5 Å, with a dipole correction. Its k-mesh is 2×2 shifted for structures and 3×3 shifted for energies, which are extrapolated from a Gaussian smearing of 0.2 eV. Each energy had a search for lower electronic states. rev-vdW-DF2's also tested for a magnet, and the other methods have spin only where it found one. In a bond or a structure the slab's atoms are marked (s) and the layer's (l), and z is from the slab's highest atom under the layer alone. Atoms count as bonded within 1.22 times the sum of their covalent radii plus 0.1 Å, and hollows of different stacking aren't told apart. Wavenumbers are with the slab held still, so by the reduced mass the stretch of a bond to one of its atoms is too low, by up to about half where that atom is much the lighter. The layer is held still too, so the stretch of a heavy atom's bond to one of its light atoms can be several times too low. The layer's copies are spectators, and whatever the equation names is added to them. Every structure has that same count, which stay whole on the slab but are arranged anew, and its energy is taken against the layer alone, as its own search arranged it, which needn't be the lowest way. What is added can squeeze the spectators into the rest of a small cell, which can cost more than on a wide face at this coverage. Only a metal atom that is added, bare or in a complex, may bond to spectators, and not if one of its ligands is their like. Any other bond to one counts as another species, and so as another step. Whether such a layer would form, or last at a process's temperature, isn't tested here.", "the_layer_alone_in_rev-vdW-DF2": {"copies_by_their_bonds": {"F to 1 Si": 12, "F to 1 Si and 1 Ta": 11, "F to 2 Si": 1}, "it_rebuilds_the_face": "It moves atoms of the slab by up to about 1.8 Å."}, "known_errors": ["Against 9 binding energies of H, O and small molecules on Ru, Rh and Ir, derived from measurements, the mean absolute error was 0.33 eV (29% of the mean size) in rev-vdW-DF2, 0.49 (43%) in r²SCAN+rVV10, 0.33 (29%) in optB88-vdW and 0.29 (25%) in RPBE. In rev-vdW-DF2, all of them were too strong. RPBE's error is mostly that of NH₃ and two alkanes, which it binds too weakly or not at all. In rev-vdW-DF2, 7 differences between them of over 0.2 eV (0.61 on average) were 25% off, and 100% had the right sign. So rev-vdW-DF2 missed our pass mark (0.2 eV and 25%, with differences under 50% off and 85% right in sign). Trends between faces are barely tested. No measured case had a halogen, a precursor or a large ligand, or was on Mo or a compound.", "That check is of clean faces. Among spectators only two values were checked, water's binding among O on Ru and CO's barrier to burning among O on Rh (with 0.44 of a layer, against the measured 0.5), and the mean absolute error was 0.18 eV (20% of the mean size) in rev-vdW-DF2, 0.33 (37%) in r²SCAN+rVV10, 0.18 (21%) in optB88-vdW and 0.27 (30%) in RPBE. These are too few for a pass.", "A lower arrangement may exist. A fragment that is no step's reactant has seldom had such a start.", "Of 161 random states and tops on covered faces, a search twice as long from another seed found one lower by over 0.1 eV for 29 (18%), by 1.12 eV at most, and only a higher one for 25. It found one for 1 of the 2 that had none.", "In 14 random cases with no spin in the narrower cells, VASP's r²SCAN+rVV10 gave the saddles' heights over their two ends within 0.008 eV of this program's on average (1.0% of their mean size), and 0.04 eV at worst."], "search": "The learned potential PET-MAD relaxed 112 starts, and then 64 changes to the lowest. The starts brought the free molecule down onto the layer or into a hole in it, or took its poses from the clean face, so a lower form may lie behind a barrier. Some were set aside, as one of the slab's atoms left its site (15 starts). Another learned potential relaxed the lowest again. DFT relaxed 3 of the proposed structures.", "reaction": "SiCl4(g) → SiCl4*", "its_energy_eV": {"covered": {"rev-vdW-DF2": -0.31, "r²SCAN+rVV10": -0.33, "optB88-vdW": -0.47, "RPBE": 0.13, "range": "0.60 eV, 194% of their mean size (0.16 eV without RPBE)", "signs": "differ, but only by RPBE's"}, "clean": {"rev-vdW-DF2": -0.41, "r²SCAN+rVV10": -0.42, "optB88-vdW": -0.52, "RPBE": 0.22}}, "rise_from_the_clean_face_eV": {"rev-vdW-DF2": 0.1, "r²SCAN+rVV10": 0.09, "optB88-vdW": 0.05, "RPBE": -0.09, "range": "0.19 eV, of values near zero (0.05 eV without RPBE)", "signs": "differ, but only by RPBE's"}, "in_rev-vdW-DF2": {"bonded": "it lies clear of the slab", "bonded_on_the_clean_face": "no bond to the slab", "bonds_to_the_slab_Å": "none, and the nearest contact is 4.35 Å", "own_bonds_Å": {"Cl1–Si2": 2.03, "Si2–Cl3": 2.04, "Si2–Cl4": 2.04, "Si2–Cl5": 2.03}, "bader_charge_e": 0.03, "bader_charges_e": {"Cl1": -0.71, "Si2": 2.87, "Cl3": -0.71, "Cl4": -0.72, "Cl5": -0.7}, "work_function_eV": {"the_layer_alone": 6.24, "with_it": 6.21}, "wavenumbers_cm-1": "10 13 23 26 35 40 140 141 207 208 209 396 581 590 594", "to_the_nearest_spectators_Å": ["Cl5–F(l) 3.26", "Cl1–F(l) 3.33", "Cl3–F(l) 3.38"], "structure_Å": "Cl1 0.00 0.00 3.21; Si2 1.56 -1.26 3.54; Cl3 1.21 -3.02 2.56; Cl4 1.73 -1.64 5.53; Cl5 3.28 -0.42 2.85; F(l) 3.56 -2.42 0.29; F(l) 0.20 1.09 0.07; F(l) -0.82 -5.16 0.91"}, "doubts": ["Some of these results are doubtful; see the notes after them."], "notes_on_the_results": {"doubts": ["SiCl4*, with the layer, moves an atom of the slab by about 1.94 Å, so it doesn't simply lie on the face as that was cut."]}, "run_times": ["a search for a fragment's layers with the learned potential PET-MAD (123 atoms): 4,101 s on 16 vCPUs (AMD EPYC).", "anneals by molecular dynamics, and relaxations with a learned potential, and not DFT (111 atoms): 147 s on one shared H100.", "relaxations with a learned potential, and not DFT, 2 runs (111 to 116 atoms): 1 to 2 s each on one shared H100.", "rev-vdW-DF2 relaxation of a slab in our DFT code, 8 runs (111 to 116 atoms): 88 to 1,168 s each on 16 vCPUs (AMD EPYC, Intel Xeon).", "rev-vdW-DF2 single point on a slab in our DFT code, with a search for lower electronic states, 6 runs (111 to 116 atoms): 43 to 805 s each on 16 vCPUs (AMD EPYC, Intel Xeon).", "a search for a fragment's poses with the learned potential PET-MAD (92 atoms): 596 s on 16 vCPUs (AMD EPYC).", "a search for a fragment's poses among spectators with the learned potential PET-MAD (116 atoms): 1,518 s on 16 vCPUs (Intel Xeon).", "r²SCAN+rVV10 single point on a slab in our DFT code, with a search for lower electronic states, 3 runs (111 to 116 atoms): 272 to 680 s each on 16 vCPUs (Intel Xeon).", "optB88-vdW single point on a slab in our DFT code, with a search for lower electronic states, 3 runs (111 to 116 atoms): 72 to 140 s each on 16 vCPUs (AMD EPYC, Intel Xeon).", "RPBE single point on a slab in our DFT code, with a search for lower electronic states, 3 runs (111 to 116 atoms): 60 to 111 s each on 16 vCPUs (AMD EPYC, Intel Xeon).", "rev-vdW-DF2 force constants of an adsorbate by finite differences in our DFT code (116 atoms): 779 s on 16 vCPUs (AMD EPYC)."]}